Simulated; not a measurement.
{"formula": "LiGdNiPb", "space_group": "F-43m", "property": "relaxed structure and formation energy", "method": {"name": "r²SCAN", "program": "dft", "known_error": "On alloys and other crystals with few anions or none in our tests, it missed measured formation enthalpies by 0.05 eV per atom and volumes by 1.5% on average. Its competing phases and elements may have used any of our builds. Put on one zero, their energies agreed within 0.13 meV per atom in nine of ten, but about one magnetic run in fifty ended in another state."}, "notes": ["A learned potential took the relaxation's first steps, and DFT finished it. No distortion of lower symmetry was looked for, except any that an order of spins or orbitals brings, so the crystal may be unstable against one.", "The values with spin–orbit coupling rest on a further run, with no atom moved and the spins started along c. All the others leave it out.", "The hull is built from a list of measured and predicted phases of these elements, in the same method. Most of those were relaxed by a learned potential and then loosely by DFT, which in a few left the potential's cell as it was.", "In our tests the cohesive energies of 22 transition metals missed by 0.4 eV per atom on average, and a compound carries its elements' errors in proportion.", "Without spin–orbit coupling, which lowers free atoms of Tl, Pb, Bi and Po, the cohesive energy is too high.", "Our list of phases has no other structure of this formula, so none was compared.", "Its gap is called direct or indirect in the zone of the magnetic cell, which is twice as large as the crystal's primitive cell and folds its bands.", "Without spin–orbit coupling, the gap in r²SCAN of a compound of Pb, Bi or Po can be far wider than the real one, as it is in PbTe and Bi₂Te₃.", "r²SCAN can choose the wrong magnetic order, or give one to a crystal that really has none."], "structure": {"cell": {"a": 6.645}, "sites": [["Li", "4a", 0, 0, 0], ["Gd", "4c", 0.25, 0.25, 0.25], ["Ni", "4b", 0.5, 0.5, 0.5], ["Pb", "4d", 0.75, 0.75, 0.75]], "relaxed_in": "r²SCAN", "before_relaxation": {"source": "a calculated one from the Alexandria database", "space_group": "F-43m", "cell": {"a": 6.693}, "sites": [["Li", "4a", 0, 0, 0], ["Gd", "4c", 0.25, 0.25, 0.25], ["Ni", "4b", 0.5, 0.5, 0.5], ["Pb", "4d", 0.75, 0.75, 0.75]]}}, "values": {"formation_energy_eV_per_atom": -0.43, "energy_above_hull_meV_per_atom": 73, "cohesive_energy_eV_per_atom": 3.7, "band_gap_eV": 0.43, "gap_is_direct": false, "least_direct_gap_eV": 0.89, "density_g_per_cm3": 9.74, "volume_Å3_per_atom": 18.34, "magnetic_order": "antiferromagnetic", "kind_of_order_is_decided_in_this_method": true, "net_moment_μB_per_formula_unit": 0.0, "formation_energy_with_spin_orbit_eV_per_atom": -0.434, "band_gap_with_spin_orbit_eV": 0.43, "dimensions_of_bonding": 3, "is_polar": false, "nearest_neighbours_Å": {"Gd–Ni": 2.88, "Li–Pb": 2.88}, "neighbours": {"Li": "4 Pb at 2.88 Å, 4 Gd at 2.88 Å and 6 Ni at 3.32 Å", "Gd": "4 Ni at 2.88 Å, 4 Li at 2.88 Å and 6 Pb at 3.32 Å", "Ni": "4 Gd at 2.88 Å, 4 Pb at 2.88 Å and 6 Li at 3.32 Å", "Pb": "4 Li at 2.88 Å, 4 Ni at 2.88 Å and 6 Gd at 3.32 Å"}, "lowest_mixture_of_other_formulas": [{"formula": "Li4Gd3Pb4", "space_group": "Immm", "share_of_atoms": 0.55, "formation_energy_eV_per_atom": -0.59, "structure_is_by_analogy": true}, {"formula": "GdNi5", "space_group": "P6/mmm", "share_of_atoms": 0.3, "formation_energy_eV_per_atom": -0.274, "structure_is_from": "the Materials Project"}, {"formula": "LiGdPb", "space_group": "Pnma", "share_of_atoms": 0.15, "formation_energy_eV_per_atom": -0.643, "structure_is_by_analogy": true}], "energy_above_that_mixture_meV_per_atom": 73}, "notes_on_the_results": {"notes": ["The formation energy is relative to bcc Li, ferromagnetic hcp Gd, ferromagnetic fcc Ni and fcc Pb."]}, "run_times": {"relaxation_and_ground_state": ["The learned potential PET-OMat, first guess at the structure, which DFT may not use (4 atoms): 8 s on 4 vCPUs (AMD EPYC).", "r²SCAN single point, 8 runs (spin-polarised): from 4 s (4 atoms, 5×5×5 k-mesh) to 53 s (16 atoms, 64 k-points, light settings) on 4 vCPUs (Intel Xeon), summing to 2.7 min.", "r²SCAN relaxation (4 atoms, 6×6×6 k-mesh, spin-polarised, 4 steps): 7 s on 4 vCPUs (Intel Xeon).", "r²SCAN single point with band energies (8 atoms, 256 k-points, bands at 100 k-points, spin-polarised): 9 s on 16 vCPUs (AMD EPYC).", "r²SCAN single point with band energies, 2 runs (8 atoms, spin-polarised): 11 s (108 k-points, bands at 11 k-points) and 57 s (256 k-points, bands at 36 k-points) on 4 vCPUs (Intel Xeon).", "r²SCAN+SOC single point with band energies (8 atoms, 108 k-points, bands at 11 k-points): 42 s on 4 vCPUs (Intel Xeon).", "Together these used 22 vCPU-minutes."]}}